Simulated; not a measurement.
{"formula": "Ca2NiFeN2", "space_group": "Pmmm", "property": "relaxed structure and formation energy", "method": {"name": "r²SCAN", "program": "dft", "known_error": "On magnetic metals in our tests, it missed measured formation enthalpies by 0.08 eV per atom and volumes by 2% on average. Its competing phases and elements may have used any of our builds. Put on one zero, their energies agreed within 0.13 meV per atom in nine of ten, but about one magnetic run in fifty ended in another state."}, "notes": ["A learned potential took the relaxation's first steps, and DFT finished it. No distortion of lower symmetry was looked for, except any that an order of spins or orbitals brings, so the crystal may be unstable against one.", "The hull is built from a list of measured and predicted phases of these elements, in the same method. Most of those were relaxed by a learned potential and then loosely by DFT, which in a few left the potential's cell as it was.", "In our tests the cohesive energies of 22 transition metals missed by 0.4 eV per atom on average, and a compound carries its elements' errors in proportion.", "A label such as N1 counts that element's sites, in the structure's order.", "Our list of phases has no other structure of this formula, so none was compared.", "r²SCAN can give a metal moments that are too large, or that the real one lacks, and can choose the wrong order."], "caution": "Some of these results are doubtful; see the notes after them.", "values": {"formation_energy_eV_per_atom": -0.739, "energy_above_hull_meV_per_atom": 29, "cohesive_energy_eV_per_atom": 4.58, "band_gap_eV": 0.0, "states_at_fermi_level_per_eV_per_atom": 0.04, "unenhanced_sommerfeld_coefficient_mJ_per_K2_per_mol_of_atoms": 0.1, "density_g_per_cm3": 4.08, "volume_Å3_per_atom": 15.11, "magnetic_order": "antiferromagnetic", "kind_of_order_is_decided_in_this_method": true, "net_moment_μB_per_formula_unit": 0.0, "dimensions_of_bonding": 3, "is_polar": false, "nearest_neighbours_Å": {"Ni–N": 1.77, "Fe–N": 1.82, "Ca–N": 2.51}, "neighbours": {"Ca": "4 N (2 at 2.51 and 2 at 2.52 Å), 4 Ni at 3.08 Å and 4 Fe at 3.10 Å [CaN₄ tetrahedron, angles 89 to 119°]", "Ni": "2 N at 1.77 Å (180° apart) and 8 Ca at 3.08 Å", "Fe": "2 N at 1.82 Å (180° apart) and 8 Ca at 3.10 Å", "N1": "2 Fe at 1.82 Å (180° apart) and 4 Ca at 2.51 Å [NFe₂Ca₄ octahedron]", "N2": "2 Ni at 1.77 Å (180° apart) and 4 Ca at 2.52 Å [NNi₂Ca₄ octahedron]"}, "shortest_distances_of_other_pairs_Å": {"Ca–Ca": 3.47, "Ni–Fe": 3.52, "Ni–Ni": 3.53, "Fe–Fe": 3.53}, "lowest_mixture_of_other_formulas": [{"formula": "Ca2FeN2", "space_group": "C2/m", "share_of_atoms": 0.667, "formation_energy_eV_per_atom": -0.897, "structure_is_from": "the Materials Project"}, {"formula": "CaNiN", "space_group": "P4_2/mmc", "share_of_atoms": 0.2, "formation_energy_eV_per_atom": -0.76, "structure_is_from": "the Materials Project"}, {"formula": "FeNi3", "space_group": "Pm-3m", "share_of_atoms": 0.133, "formation_energy_eV_per_atom": -0.13, "structure_is_from": "the Materials Project"}], "energy_above_that_mixture_meV_per_atom": 29}, "structure": {"cell": {"a": 3.534, "b": 3.644, "c": 7.039}, "sites": [["Ca", "2q", 0, 0, 0.2468], ["Ni", "1f", 0.5, 0.5, 0], ["Fe", "1h", 0.5, 0.5, 0.5], ["N", "1d", 0.5, 0, 0.5], ["N", "1e", 0, 0.5, 0]], "relaxed_in": "r²SCAN", "before_relaxation": {"source": "a calculated one from the Open Quantum Materials Database", "space_group": "Pmmm", "cell": {"a": 3.555, "b": 3.57, "c": 7.01}, "sites": [["Ca", "2q", 0, 0, 0.248], ["Ni", "1f", 0.5, 0.5, 0], ["Fe", "1h", 0.5, 0.5, 0.5], ["N", "1d", 0.5, 0, 0.5], ["N", "1e", 0, 0.5, 0]]}}, "notes_on_the_results": {"notes": ["The states at the Fermi level are averaged over about 0.1 eV. Its bands overlap so little that this average may be what gives it most of them, so they and the Sommerfeld coefficient are only rough.", "Through its 4 N, Ca shares edges with 2 Ca, and corners with 8 Ca (Ca–N–Ca 89 to 180°). That count leaves out Ni and Fe.", "The formation energy is relative to fcc Ca, ferromagnetic fcc Ni, ferromagnetic bcc Fe and N₂ molecules.", "It has no gap, as the valence and conduction bands overlap, by at least 0.16 eV.", "Its bands, in r²SCAN, touch or overlap only slightly, and that functional can close a real gap."]}, "run_times": {"relaxation_and_ground_state": ["The learned potential PET-OMat, first guess at the structure, which DFT may not use (6 atoms): 7 s on 4 vCPUs (Intel Xeon).", "r²SCAN single point, 15 runs: from 7 s (6 atoms, 100 k-points, spin-polarised) to 30 s (12 atoms, 196 k-points, spin-polarised, light settings) on 4 vCPUs (AMD EPYC), summing to 4.3 min.", "r²SCAN single point, 8 runs (spin-polarised): from 16 s (24 atoms, 96 k-points, light settings) to 1.9 min (24 atoms, 384 k-points) on 16 vCPUs (AMD EPYC), summing to 5.5 min.", "r²SCAN relaxation, 6 runs (spin-polarised): from 14 s (6 atoms, 448 k-points, 6 steps) to 1.9 min (24 atoms, 120 k-points, 7 steps) on 16 vCPUs (AMD EPYC), summing to 4.4 min.", "r²SCAN single point with band energies, 3 runs (24 atoms, 384 k-points, spin-polarised): from 2.4 min (bands at 42 k-points) to 2.6 min (bands at 194 k-points) on 16 vCPUs (AMD EPYC), summing to 7.6 min.", "Together these used 5.0 vCPU-hours."]}}